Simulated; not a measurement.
{"formula": "LiH2PO4", "space_group": "Pna2_1", "property": "orbital make-up of the electronic states", "method": {"name": "r²SCAN, with Löwdin's projections of the states", "program": "our DFT code", "known_error": "In our tests on 61 crystals, our DFT code and VASP agreed within 0.05 eV on a centre and 1 point on a share nine times in ten, but another choice of orbitals often changes a share by 10 to 60% of itself, and typically moves a centre by 0.1 eV, or by 0.3 for an early metal's d and 0.7 for a metal's p."}, "notes": ["Our DFT code projects the states on free atoms' orbitals, made orthogonal by Löwdin's method, and our own script averages over energy, so counts and shares are approximate.", "A shell's centre is the mean energy of the middle 80% of its filled states, over all its element's atoms, and its marks are the means around their 10% and 90% points. Its count includes its share of the bonds, so a formally empty shell has one too.", "What a shell has below the lowest energy that is counted, as in the 2s bands of N, O and F, is left out, so its count can be short.", "Energies are from the valence-band top, and states are counted down to −12 eV. A shell may have gaps between its marks, so its centre is a mean and needn't be a level. Weight in a distant band can pull a mark far out, and the centre too.", "The shares of the highest filled and the lowest empty state are means over any states that are degenerate with them. Those within 0.3 eV can differ, since a flatter band nearby can outweigh that state.", "The remaining notes are on the crystal's structure and ground state.", "The gap in r²SCAN is typically 20 to 30% too narrow, by our tests."], "caution": "Some of these results are doubtful; see the notes after them.", "values": {"filled_shells": {"H 1s": {"electrons_per_atom": 0.4, "centre_eV": -7.42, "lower_mark_eV": -9.0, "upper_mark_eV": -4.0}, "P 3p": {"electrons_per_atom": 1.1, "centre_eV": -5.04, "lower_mark_eV": -7.9, "upper_mark_eV": -2.1}, "O 2p": {"electrons_per_atom": 5.1, "centre_eV": -2.75, "lower_mark_eV": -7.1, "upper_mark_eV": -0.5}}, "shares_within_0.3_eV_of_the_valence_band_top_percent": {"O 2p": 98, "P 3p": 1, "the rest": 2}, "shares_within_0.3_eV_of_the_conduction_band_bottom_percent": {"H 1s": 14, "O 2p": 3, "the rest": 83}, "shares_of_the_highest_filled_state_percent": {"O 2p": 98, "P 3p": 1, "the rest": 1}, "shares_of_the_lowest_empty_state_percent": {"H 1s": 13, "O 2p": 1, "the rest": 85}}, "structure": {"cell": {"a": 6.249, "b": 7.606, "c": 6.862}, "sites": [["Li", "4a", 0.0128, 0.2299, 0], ["H", "4a", -0.0217, 0.1055, 0.5627], ["H", "4a", 0.0452, 0.6415, 0.8859], ["P", "4a", 0.2022, 0.571, 0.1732], ["O", "4a", 0.0667, 0.4087, 0.1936], ["O", "4a", 0.0695, 0.004, 0.5994], ["O", "4a", 0.1154, 0.6951, 0.0057], ["O", "4a", 0.2293, 0.6854, 0.3495]], "relaxed_in": "r²SCAN", "starting_structure": "a measured one from the Crystallography Open Database"}, "ground_state": {"method": "r²SCAN", "program": "our DFT code", "energy_above_hull_meV_per_atom": 0, "magnetic_order": "none"}, "notes_on_the_results": {"notes": ["The rest of the states lies in shells that aren't named, such as most elements' outer s, or in no orbital, as between the atoms. At the conduction-band bottom it is so large that the named shells are a poor description. Most metals' empty p shells aren't projected on, so their neighbours' counts and shares take in part of that weight."]}, "run_times": {"this_property": ["Our DFT code, r²SCAN single point with density of states (32 atoms, 4×4×4 k-mesh, 576-point k-mesh for the density of states): 61 s on 16 vCPUs (AMD EPYC)."]}}